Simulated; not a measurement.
{"material": "Tl(0001) on NiGe(011) (MnP structure)", "family": "metal films on silicides and a germanide", "design": {"metal": "Tl(0001)", "substrate": "NiGe(011)"}, "interface": "Tl(0001) on NiGe(011) (MnP structure)", "metal_structure": "hcp", "model": "A clean film on a clean face, at 0 K. It is strained to a common cell with at least six of its atoms to a layer, and never to a smaller one or a multiple of that, even where the two lattices match, so it usually meets the face at many different sites. The work of adhesion is the work to part them, or twice the metal's surface energy if that is less. The contact angle follows from it by the Young–Dupré equation.", "method": "r²SCAN+rVV10 with PAW at 450 eV, in the DFT code. The learned potential PET-MAD searched for the face's reconstruction and the film's placing, and DFT relaxed the lowest that it found, with the ceramic's lower half held and the film's outer layers rigid. There is no dipole correction. Each material's crystal and surface energy, and an insulator's band edges, were calculated once beforehand, and aren't among this design's timed runs.", "check_against_measurements": {"summary": "No measurement of wetting was found for these crystals, so the values are unchecked. On insulating oxides and halides, the same method's changes were 0.73 J/m² off, against 0.84 for predicting none.", "properties": {}}, "caution": "Some of these results are doubtful; see the notes after them.", "work_of_adhesion_J_per_m2": 0.94, "work_to_part_J_per_m2": 1.3, "work_to_part_before_sides_relax_J_per_m2": 1.62, "work_to_part_by_PET_MAD_J_per_m2": 1.03, "given_back_as_sides_relax_J_per_m2": {"film": 0.29, "ceramic": 0.02}, "contact_angle_degrees": 0, "metal_surface_energy_J_per_m2": 0.47, "ceramic_surface_energy_mean_of_both_faces_J_per_m2": 1.6, "first_layer_above_highest_ceramic_atom_angstrom": 1.99, "first_layer_to_nearest_ceramic_atom": {"Tl–Ge": {"least_angstrom": 2.87, "mean_angstrom": 3.06, "film_atoms": 13, "film_atoms_near_the_least": 11, "near_means_within_angstrom": 0.35}, "Tl–Ni": {"least_angstrom": 2.72, "mean_angstrom": 3.27, "film_atoms": 13, "film_atoms_near_the_least": 7, "near_means_within_angstrom": 0.35}}, "in_the_top_angstrom_of_a_cell_of_the_bare_face": "2 Ge and 2 Ni", "area_angstrom2": 142.6, "film_principal_strains": [0.0691, -0.0269], "angle_as_laid_between_film_shortest_in_plane_bond_and_face_shortest_repeat_degrees": 17.6, "k_mesh": [2, 2, 1], "crystals": ["NiGe is indexed in Pnma, with a = 5.301 Å, b = 3.433 Å, c = 5.782 Å, as DFT relaxed it. It started from the Crystallography Open Database's entry 9008935, which PET-MAD relaxed first."], "structure_relaxed_by_PET_MAD": {"cell_angstrom": [[10.602, 6.724, 0.0], [-10.602, 6.724, 0.0], [0.0, 0.0, 29.459]], "elements": ["Ge", "Ge", "Ge", "Ge", "Ge", "Ge", "Ge", "Ge", "Ni", "Ni", "Ni", "Ni", "Ni", "Ni", "Ni", "Ni", "Ni", "Ni", "Ni", "Ni", "Ni", "Ni", "Ni", "Ni", "Ge", "Ge", "Ge", "Ge", "Ge", "Ge", "Ge", "Ge", "Ge", "Ge", "Ge", "Ge", "Ge", "Ge", "Ge", "Ge", "Ni", "Ni", "Ni", "Ni", "Ni", "Ni", "Ni", "Ni", "Ni", "Ni", "Ni", "Ni", "Ni", "Ni", "Ni", "Ni", "Ge", "Ge", "Ge", "Ge", "Ge", "Ge", "Ge", "Ge", "Ge", "Ge", "Ge", "Ge", "Ge", "Ge", "Ge", "Ge", "Ni", "Ni", "Ni", "Ni", "Ni", "Ni", "Ni", "Ni", "Ni", "Ni", "Ni", "Ni", "Ni", "Ni", "Ni", "Ni", "Ge", "Ge", "Ge", "Ge", "Ge", "Ge", "Ge", "Ge", "Tl", "Tl", "Tl", "Tl", "Tl", "Tl", "Tl", "Tl", "Tl", "Tl", "Tl", "Tl", "Tl", "Tl", "Tl", "Tl", "Tl", "Tl", "Tl", "Tl", "Tl", "Tl", "Tl", "Tl", "Tl", "Tl", "Tl", "Tl", "Tl", "Tl", "Tl", "Tl", "Tl", "Tl", "Tl", "Tl", "Tl", "Tl", "Tl", "Tl", "Tl", "Tl", "Tl", "Tl", "Tl", "Tl", "Tl", "Tl", "Tl", "Tl", "Tl", "Tl"], "positions_angstrom": [[9.659, 6.198, 5.501], [4.358, 6.198, 5.501], [-6.244, 6.198, 5.501], [-0.943, 6.198, 5.501], [-1.707, 9.56, 5.5], [3.594, 2.836, 5.5], [3.594, 9.56, 5.5], [-1.707, 2.836, 5.5], [-5.33, 8.204, 6.398], [-0.029, 1.479, 6.398], [-0.029, 8.204, 6.398], [5.272, 8.204, 6.398], [-2.621, 11.566, 6.398], [2.68, 4.841, 6.398], [2.68, 11.566, 6.398], [-2.621, 4.841, 6.398], [-0.074, 10.911, 6.594], [5.226, 4.187, 6.594], [-5.375, 4.187, 6.594], [-0.074, 4.187, 6.594], [-2.576, 7.549, 6.593], [-7.877, 7.549, 6.593], [2.724, 7.549, 6.593], [8.025, 7.549, 6.593], [6.301, 6.178, 7.316], [1.0, 6.178, 7.316], [-9.602, 6.178, 7.316], [-4.301, 6.178, 7.316], [-3.65, 9.54, 7.316], [1.65, 2.815, 7.316], [1.65, 9.54, 7.316], [-3.65, 2.815, 7.316], [-1.036, 7.744, 8.42], [-6.336, 7.744, 8.42], [4.265, 7.744, 8.42], [-1.036, 1.02, 8.42], [-1.615, 11.106, 8.421], [3.685, 4.382, 8.421], [3.685, 11.106, 8.421], [-1.615, 4.382, 8.421], [-5.272, 9.715, 9.187], [0.029, 2.991, 9.187], [0.029, 9.715, 9.187], [5.33, 9.715, 9.187], [7.922, 6.353, 9.187], [2.622, 6.353, 9.187], [-7.98, 6.353, 9.187], [-2.679, 6.353, 9.187], [-0.03, 12.546, 9.527], [5.271, 5.824, 9.522], [-5.33, 5.825, 9.528], [-0.028, 5.825, 9.527], [-2.626, 9.181, 9.521], [2.684, 2.461, 9.526], [2.683, 9.188, 9.522], [-2.624, 2.462, 9.522], [-4.243, 7.762, 10.354], [1.055, 1.045, 10.319], [1.066, 7.769, 10.322], [6.357, 7.767, 10.331], [-3.714, 11.127, 10.325], [1.597, 4.406, 10.33], [1.592, 11.128, 10.332], [-3.711, 4.403, 10.341], [-1.011, 9.362, 11.379], [-6.3, 9.37, 11.386], [4.301, 9.387, 11.372], [-1.008, 2.68, 11.366], [8.945, 6.014, 11.376], [3.654, 6.019, 11.368], [-6.956, 6.026, 11.383], [-1.656, 6.016, 11.38], [5.346, 4.642, 12.182], [0.069, 4.666, 12.152], [0.033, 11.353, 12.164], [-5.261, 4.646, 12.177], [-2.709, 8.002, 12.193], [-8.02, 8.01, 12.172], [2.61, 8.012, 12.179], [7.904, 8.015, 12.169], [0.019, 7.361, 12.352], [-5.315, 7.369, 12.4], [5.294, 7.368, 12.368], [-0.011, 0.648, 12.347], [-2.662, 10.722, 12.364], [2.663, 4.013, 12.368], [2.66, 10.74, 12.375], [-2.654, 4.008, 12.383], [-4.342, 9.38, 13.294], [0.936, 2.69, 13.241], [0.979, 9.386, 13.252], [6.268, 9.371, 13.283], [6.982, 6.024, 13.251], [1.715, 6.031, 13.281], [-8.969, 5.997, 13.262], [-3.634, 5.999, 13.278], [9.322, 8.039, 14.746], [3.29, 14.88, 14.902], [11.305, 11.128, 15.656], [7.594, 10.707, 15.652], [6.377, 14.454, 15.772], [4.202, 18.035, 14.86], [3.949, 7.952, 14.802], [9.451, 13.772, 14.785], [9.033, 17.449, 14.853], [-3.835, 13.266, 16.09], [11.827, 15.772, 16.088], [0.94, 12.556, 16.081], [4.168, 11.415, 14.834], [-0.426, 14.454, 18.361], [3.156, 13.357, 18.381], [2.206, 16.725, 18.38], [6.98, 8.651, 18.522], [6.278, 12.29, 18.431], [5.465, 16.059, 18.456], [15.091, 12.725, 18.395], [9.469, 11.219, 18.493], [8.841, 14.821, 18.249], [8.068, 18.259, 18.428], [11.976, 13.606, 18.447], [0.63, 10.7, 18.711], [3.897, 9.738, 18.171], [10.626, 9.445, 21.201], [3.286, 15.134, 21.201], [13.072, 12.031, 21.201], [7.364, 10.479, 21.201], [6.548, 14.1, 21.201], [5.733, 17.721, 21.201], [4.917, 7.893, 21.201], [9.81, 13.065, 21.201], [8.995, 16.686, 21.201], [-2.422, 13.583, 21.201], [12.257, 15.652, 21.201], [0.84, 12.548, 21.201], [4.102, 11.514, 21.201], [-0.52, 14.1, 23.959], [2.742, 13.065, 23.959], [1.927, 16.686, 23.959], [6.82, 8.41, 23.959], [6.004, 12.031, 23.959], [5.189, 15.652, 23.959], [14.975, 12.548, 23.959], [9.266, 10.996, 23.959], [8.451, 14.617, 23.959], [7.636, 18.238, 23.959], [11.713, 13.583, 23.959], [0.296, 10.479, 23.959], [3.558, 9.445, 23.959]]}, "structure_relaxed_by_DFT": {"cell_angstrom": [[10.602, 6.724, 0.0], [-10.602, 6.724, 0.0], [0.0, 0.0, 29.459]], "elements": ["Ge", "Ge", "Ge", "Ge", "Ge", "Ge", "Ge", "Ge", "Ni", "Ni", "Ni", "Ni", "Ni", "Ni", "Ni", "Ni", "Ni", "Ni", "Ni", "Ni", "Ni", "Ni", "Ni", "Ni", "Ge", "Ge", "Ge", "Ge", "Ge", "Ge", "Ge", "Ge", "Ge", "Ge", "Ge", "Ge", "Ge", "Ge", "Ge", "Ge", "Ni", "Ni", "Ni", "Ni", "Ni", "Ni", "Ni", "Ni", "Ni", "Ni", "Ni", "Ni", "Ni", "Ni", "Ni", "Ni", "Ge", "Ge", "Ge", "Ge", "Ge", "Ge", "Ge", "Ge", "Ge", "Ge", "Ge", "Ge", "Ge", "Ge", "Ge", "Ge", "Ni", "Ni", "Ni", "Ni", "Ni", "Ni", "Ni", "Ni", "Ni", "Ni", "Ni", "Ni", "Ni", "Ni", "Ni", "Ni", "Ge", "Ge", "Ge", "Ge", "Ge", "Ge", "Ge", "Ge", "Tl", "Tl", "Tl", "Tl", "Tl", "Tl", "Tl", "Tl", "Tl", "Tl", "Tl", "Tl", "Tl", "Tl", "Tl", "Tl", "Tl", "Tl", "Tl", "Tl", "Tl", "Tl", "Tl", "Tl", "Tl", "Tl", "Tl", "Tl", "Tl", "Tl", "Tl", "Tl", "Tl", "Tl", "Tl", "Tl", "Tl", "Tl", "Tl", "Tl", "Tl", "Tl", "Tl", "Tl", "Tl", "Tl", "Tl", "Tl", "Tl", "Tl", "Tl", "Tl"], "positions_angstrom": [[9.659, 6.198, 5.501], [4.358, 6.198, 5.501], [-6.244, 6.198, 5.501], [-0.943, 6.198, 5.501], [-1.707, 9.56, 5.5], [3.594, 2.836, 5.5], [3.594, 9.56, 5.5], [-1.707, 2.836, 5.5], [-5.33, 8.204, 6.398], [-0.029, 1.479, 6.398], [-0.029, 8.204, 6.398], [5.272, 8.204, 6.398], [-2.621, 11.566, 6.398], [2.68, 4.841, 6.398], [2.68, 11.566, 6.398], [-2.621, 4.841, 6.398], [-0.074, 10.911, 6.594], [5.226, 4.187, 6.594], [-5.375, 4.187, 6.594], [-0.074, 4.187, 6.594], [-2.576, 7.549, 6.593], [-7.877, 7.549, 6.593], [2.724, 7.549, 6.593], [8.025, 7.549, 6.593], [6.301, 6.178, 7.316], [1.0, 6.178, 7.316], [-9.602, 6.178, 7.316], [-4.301, 6.178, 7.316], [-3.65, 9.54, 7.316], [1.65, 2.815, 7.316], [1.65, 9.54, 7.316], [-3.65, 2.815, 7.316], [-1.036, 7.744, 8.42], [-6.336, 7.744, 8.42], [4.265, 7.744, 8.42], [-1.036, 1.02, 8.42], [-1.615, 11.106, 8.421], [3.685, 4.382, 8.421], [3.685, 11.106, 8.421], [-1.615, 4.382, 8.421], [-5.272, 9.715, 9.187], [0.029, 2.991, 9.187], [0.029, 9.715, 9.187], [5.33, 9.715, 9.187], [7.922, 6.353, 9.187], [2.622, 6.353, 9.187], [-7.98, 6.353, 9.187], [-2.679, 6.353, 9.187], [-0.036, 12.533, 9.517], [5.27, 5.814, 9.512], [-5.333, 5.81, 9.511], [-0.032, 5.812, 9.518], [-2.622, 9.172, 9.515], [2.688, 2.448, 9.522], [2.683, 9.172, 9.513], [-2.619, 2.448, 9.514], [-4.243, 7.755, 10.34], [1.049, 1.042, 10.317], [1.061, 7.761, 10.325], [6.363, 7.762, 10.341], [-3.712, 11.124, 10.326], [1.599, 4.402, 10.323], [1.595, 11.123, 10.328], [-3.711, 4.397, 10.331], [-1.006, 9.368, 11.386], [-6.284, 9.366, 11.393], [4.308, 9.375, 11.38], [-1.001, 2.678, 11.382], [8.933, 6.016, 11.388], [3.653, 6.017, 11.378], [-6.96, 6.021, 11.381], [-1.656, 6.004, 11.391], [5.344, 4.634, 12.202], [0.08, 4.66, 12.154], [0.035, 11.362, 12.166], [-5.27, 4.636, 12.175], [-2.705, 7.993, 12.186], [-8.013, 8.007, 12.181], [2.61, 8.003, 12.195], [7.908, 8.018, 12.212], [0.015, 7.36, 12.365], [-5.311, 7.366, 12.374], [5.297, 7.369, 12.377], [-0.013, 0.655, 12.351], [-2.671, 10.718, 12.367], [2.676, 4.02, 12.354], [2.663, 10.74, 12.372], [-2.668, 4.003, 12.372], [-4.333, 9.361, 13.324], [0.964, 2.688, 13.255], [0.973, 9.388, 13.248], [6.256, 9.377, 13.314], [6.982, 6.012, 13.272], [1.704, 6.021, 13.315], [-8.958, 6.006, 13.259], [-3.642, 5.996, 13.273], [9.318, 8.036, 14.748], [3.356, 14.871, 14.887], [11.292, 11.104, 15.655], [7.665, 10.747, 15.621], [6.381, 14.333, 15.791], [4.212, 18.01, 14.853], [3.914, 7.914, 14.783], [9.446, 13.768, 14.801], [9.01, 17.399, 14.871], [-3.876, 13.294, 16.079], [11.834, 15.756, 16.088], [0.913, 12.554, 16.04], [4.165, 11.385, 14.854], [-0.466, 14.493, 18.254], [3.128, 13.358, 18.296], [2.244, 16.752, 18.325], [6.973, 8.685, 18.461], [6.182, 12.213, 18.397], [5.472, 16.065, 18.385], [15.02, 12.762, 18.32], [9.452, 11.237, 18.443], [8.771, 14.798, 18.193], [8.067, 18.32, 18.39], [11.916, 13.613, 18.439], [0.599, 10.706, 18.639], [3.864, 9.694, 18.141], [10.65, 9.457, 21.068], [3.311, 15.147, 21.068], [13.097, 12.044, 21.068], [7.388, 10.492, 21.068], [6.573, 14.113, 21.068], [5.757, 17.734, 21.068], [4.942, 7.906, 21.068], [9.835, 13.078, 21.068], [9.019, 16.699, 21.068], [-2.398, 13.596, 21.068], [12.281, 15.665, 21.068], [0.864, 12.561, 21.068], [4.126, 11.526, 21.068], [-0.495, 14.113, 23.826], [2.767, 13.078, 23.826], [1.951, 16.699, 23.826], [6.844, 8.423, 23.826], [6.029, 12.044, 23.826], [5.214, 15.665, 23.826], [15.0, 12.561, 23.826], [9.291, 11.009, 23.826], [8.476, 14.63, 23.826], [7.66, 18.251, 23.826], [11.738, 13.596, 23.826], [0.32, 10.492, 23.826], [3.582, 9.457, 23.826]]}, "work_of_adhesion_is_capped": "The calculated work to part is larger than the metal's own work of cohesion, so the work of adhesion is the latter. The work to part is the interface's, and a margin of under about 0.1 J/m² doesn't settle which would break first.", "notes_on_the_results": {"warnings": ["The first layer's atoms have moved sideways against one another by 0.9 Å in rms, so that layer has turned or rearranged under the rest of the film, and the results are for that structure. In PET-MAD this placing takes 1.03 J/m² to part, against a median of 1.02 for all 16."]}, "run_times": ["search of a film's placings with PET-MAD (148 atoms): 109 s on 16 vCPUs (AMD EPYC).", "r²SCAN+rVV10 relaxation of a slab, 5 runs (52 to 148 atoms): 149 to 806 s each on 16 vCPUs (Intel Xeon)."]}